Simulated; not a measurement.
{"formula": "BaMnIrO6", "space_group": "P312", "property": "surface energy and band edges", "of": {"face": "(1 0 -1 1)", "terminations": ["2 O, with Ir at 0.50 Å beneath it as cut", "2 O, with Mn at 0.50 Å beneath it as cut"]}, "method": {"name": "r²SCAN+U (U = 1.7 eV on Mn) on a slab", "program": "dft"}, "notes": ["The cut breaks 5.4 Ba–O (2.67 Å), 2.7 Ir–O (1.93 Å) and 2.7 Mn–O (1.90 Å) bonds per nm², for the two new faces together.", "The slab's two sides differ, so its energy and stress are their means, and any pair of numbers is in the order of the terminations.", "With a U, the d or f electrons at a face may have several states, and no other was sought.", "The slab is bare and stoichiometric. A learned potential (PET-OMat) chose its cut.", "The values leave out spin–orbit coupling.", "The remaining notes are on the crystal's structure and ground state.", "The magnetic orders were compared without spin–orbit coupling, which is strong on Ir, and can change which is lowest.", "r²SCAN+U can choose the wrong magnetic order, or give one to a crystal that really has none."], "caution": "Some of these results are doubtful; see the notes after them.", "structure": {"cell": {"a": 5.111, "c": 5.752}, "sites": [["Ba", "1a", 0, 0, 0], ["Mn", "1d", "1/3", "2/3", 0.5], ["Ir", "1f", "2/3", "1/3", 0.5], ["O", "6l", 0.0043, 0.384, 0.6838]], "relaxed_in": "r²SCAN+U (U = 1.7 eV on Mn)", "starting_structure": "a calculated one from the Alexandria database", "slab": {"atoms": 90, "thickness_A": 17.5, "surface_cell": {"a": 5.11, "b": 14.52, "gamma": 90.0}}}, "values": {"mean_surface_energy_J_per_m2": null, "ionisation_energy_eV": null, "electron_affinity_eV": null}, "ground_state": {"method": "r²SCAN+U", "program": "dft", "energy_above_hull_meV_per_atom": 0, "magnetic_order": "antiferromagnetic"}, "notes_on_the_results": {"notes": ["As cut, the slab has an electric field inside, from a polar cut or from charge that passes between its sides, and it wasn't relaxed. Another termination of this face needn't have one. Such a field tilts a slab's levels, and makes its energy depend on its thickness. So its figures are unreliable, and none is given as a value.", "The remaining notes are on the crystal's structure and ground state.", "The crystal has moments on Ir, which has no U, and in our tests on such compounds the gap in r²SCAN+U was typically a third of HSE06's."], "on_the_method": {"known_error": "None applies, since it gives no value."}}, "run_times": {"this_property": ["The learned potential PET-OMat, first guess at the structure, which DFT may not use (18 atoms): 10 s on 4 vCPUs (AMD EPYC).", "The learned potential PET-OMat, screening and relaxations of candidate slabs, 4 runs: from 73 s (at most 96 atoms, 1 face) to 9.8 min (at most 200 atoms, 5 faces) on 16 vCPUs (AMD EPYC), summing to 21 min.", "r²SCAN+U single point, 21 runs (spin-polarised): from 18 s (18 atoms, 144 k-points) to 17 min (90 atoms, 55 k-points, cell with vacuum) on 16 vCPUs, summing to 1.7 h.", "r²SCAN+U single point (18 atoms, 120 k-points, spin-polarised): 66 s on 4 vCPUs (AMD EPYC).", "r²SCAN+U relaxation in a fixed cell, 8 runs (spin-polarised, cell with vacuum): from 79 s (54 atoms, 10 k-points, 6 steps) to 13 min (90 atoms, 24 k-points, 7 steps) on 16 vCPUs (AMD EPYC), summing to 37 min.", "HSE06 single point with band energies (18 atoms, 32 k-points, bands at 2 k-points, spin-polarised): 52 s on 16 vCPUs (AMD EPYC).", "r²SCAN+U single point with band energies, 2 runs (18 atoms, bands at 1 k-point, spin-polarised): 13 s (32 k-points) and 19 s (75 k-points) on 4 vCPUs (AMD EPYC).", "r²SCAN+U single point with band energies, 2 runs (spin-polarised, cell with vacuum): 5.4 min (72 atoms, 24 k-points, bands at 29 k-points) and 11 min (90 atoms, 55 k-points, bands at 22 k-points) on 16 vCPUs (AMD EPYC).", "HSE06 single point, 3 runs (8 k-points, spin-polarised, cell with vacuum): from 4.2 min (36 atoms) to 9.3 min (54 atoms) on 16 vCPUs (AMD EPYC), summing to 21 min.", "Together these used 53 vCPU-hours.", "These runs were for 5 cuts of its faces together."]}}